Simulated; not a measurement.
{"formula": "Ag15In4Sn", "space_group": "P4/mmm", "property": "Mössbauer parameters", "of": {"nucleus": "119Sn"}, "method": {"name": "r²SCAN", "program": "dft", "known_error": "In our tests its isomer shifts missed 27 measured ones by 0.12 mm/s on average, and its splittings were typically a quarter off, and too large for tin(II)."}, "notes": ["The parameters are for atoms at rest. Velocities are for the γ ray of 23.87 keV.", "The isomer shift is against CaSnO₃ or SnO₂, from the density at the nucleus by a straight line that is fitted to the measured shifts of 27 sites. How well it ranks similar crystals hasn't been tested.", "Spin–orbit coupling is left out, which can move the gradients at and beside In and Sn. In our tests it moved some heavy elements' by next to nothing, and Bi's in Bi₂Se₃ by over half.", "The remaining notes are on the crystal's structure and ground state.", "r²SCAN puts grey tin, the reference for Sn, about 0.1 eV per atom too far below white tin, the metal (against the real difference in Mehl et al., arXiv:2010.07168). So a metal's formation energy can be about 0.1 eV too high for each Sn atom, as our fit to measured intermetallics also finds, with a wide scatter. That changes its energy above the hull only where elemental Sn is a competing phase."], "caution": "Some of these results are doubtful; see the notes after them.", "values": {"sites": {"Sn": {"isomer_shift_mm_per_s": 2.11, "quadrupole_splitting_mm_per_s": null}}}, "structure": {"cell": {"a": 4.191, "c": 21.002}, "sites": [["Ag", "1a", 0, 0, 0], ["Ag", "2e", 0, 0.5, 0.5], ["Ag", "2g", 0, 0, 0.2011], ["Ag", "2g", 0, 0, 0.4004], ["Ag", "4i", 0, 0.5, 0.1015], ["Ag", "4i", 0, 0.5, 0.3009], ["In", "2h", 0.5, 0.5, 0.201], ["In", "2h", 0.5, 0.5, 0.4005], ["Sn", "1c", 0.5, 0.5, 0]], "relaxed_in": "r²SCAN", "starting_structure": "a calculated one from the Alexandria database"}, "ground_state": {"method": "r²SCAN", "program": "dft", "energy_above_hull_meV_per_atom": 20, "magnetic_order": "none"}, "notes_on_the_results": {"notes": ["At Sn the quadrupole splitting comes out as 0.09 mm/s in size. That isn't given as a value, since a coarser mesh of k-points changes it by 0.06 mm/s."]}, "run_times": {"this_property": ["r²SCAN single point with electric field gradients, 2 runs (20 atoms): 18 s (288 k-points) and 25 s (484 k-points) on 16 vCPUs (Intel Xeon)."]}}